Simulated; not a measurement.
{"formula": "BaSn", "space_group": "Cmcm", "property": "relaxed structure and formation energy", "method": {"name": "r²SCAN", "program": "dft", "known_error": "On alloys and other crystals with few anions or none in our tests, it missed measured formation enthalpies by 0.05 eV per atom and volumes by 1.5% on average."}, "notes": ["A learned potential took the relaxation's first steps, and DFT finished it. No distortion of lower symmetry was looked for, except any that an order of spins or orbitals brings, so the crystal may be unstable against one.", "The values with spin–orbit coupling rest on a further run, with no atom moved. All the others leave it out.", "The hull is built from a list of measured and predicted phases of these elements, in the same method. Most of those were relaxed by a learned potential and then loosely by DFT, which in a few left the potential's cell as it was.", "The states at the Fermi level are averaged over about 0.1 eV.", "The formation energy is relative to bcc Ba and grey Sn.", "r²SCAN puts grey tin, the reference for Sn, about 0.1 eV per atom too far below white tin, the metal (against the real difference in Mehl et al., arXiv:2010.07168). So a metal's formation energy can be about 0.1 eV too high for each Sn atom, as our fit to measured intermetallics also finds, with a wide scatter. That changes its energy above the hull only where elemental Sn is a competing phase."], "values": {"formation_energy_eV_per_atom": -0.846, "energy_above_hull_meV_per_atom": 0, "cohesive_energy_eV_per_atom": 3.5, "band_gap_eV": 0.0, "states_at_fermi_level_per_eV_per_atom": 0.25, "unenhanced_sommerfeld_coefficient_mJ_per_K2_per_mol_of_atoms": 0.6, "density_g_per_cm3": 5.32, "volume_Å3_per_atom": 39.95, "magnetic_order": "none", "formation_energy_with_spin_orbit_eV_per_atom": -0.849, "band_gap_with_spin_orbit_eV": 0.0, "states_at_fermi_level_with_spin_orbit_per_eV_per_atom": 0.25, "dimensions_of_bonding": 3, "is_polar": false, "nearest_neighbours_Å": {"Sn–Sn": 2.98, "Ba–Sn": 3.66}, "neighbours": {"Ba": "7 Sn (4 at 3.66, 1 at 3.70 and 2 at 3.75 Å) and 2 Ba at 4.13 Å", "Sn": "2 Sn at 2.98 Å (104° apart) and 7 Ba (4 at 3.66, 1 at 3.70 and 2 at 3.75 Å)"}, "lowest_mixture_of_other_formulas": [{"formula": "Ba3Sn4", "space_group": "P4_2/mnm", "share_of_atoms": 0.583, "formation_energy_eV_per_atom": -0.774, "structure_is_by_analogy": true}, {"formula": "Ba3Sn2", "space_group": "P4_32_12", "share_of_atoms": 0.417, "formation_energy_eV_per_atom": -0.802, "structure_is_from": "the Materials Project"}], "energy_above_that_mixture_meV_per_atom": -60}, "measured": ["Measured at an unlisted temperature: a = 5.310 Å, b = 12.485 Å and c = 4.650 Å (Rieger and Parthé, Acta Crystallographica 22, 919, 1967; COD 2311052). The relaxed volume is 3.7% larger. In the measured cell, the relaxed fractional coordinates put every atom within 0.03 Å of its measured place.", "Measured: volume 38.53 Å³/atom (diffraction)."], "structure": {"cell": {"a": 5.374, "b": 12.63, "c": 4.708}, "sites": [["Ba", "4c", 0, 0.1344, 0.25], ["Sn", "4c", 0, 0.4274, 0.25]], "relaxed_in": "r²SCAN", "before_relaxation": {"source": "a measured one from the Crystallography Open Database", "space_group": "Cmcm", "cell": {"a": 5.31, "b": 12.485, "c": 4.65}, "sites": [["Ba", "4c", 0, 0.132, 0.25], ["Sn", "4c", 0, 0.425, 0.25]]}}, "notes_on_the_results": {"notes": ["Learned potentials relaxed some other structures of this formula and put them higher, and DFT didn't calculate them. The nearest are in space groups P4/mmm and C2, and are estimated to lie about 185 and 280 meV per atom higher.", "The relaxed crystal is itself among the listed phases, one from the Materials Project, and the Materials Project or the COD lists a sample in its space group.", "No moments survive from a start with parallel spins.", "It has no gap, as the valence and conduction bands overlap, by at least 0.39 eV.", "With spin–orbit coupling it has no gap, as the valence and conduction bands overlap by at least 0.34 eV. Without it there is none, as they overlap by at least 0.39 eV. The two overlaps come from different k-points, so a change in them needn't all be the coupling's."]}, "run_times": {"relaxation_and_ground_state": ["r²SCAN single point, 3 runs (4 atoms): from 5 s (75 k-points, spin-polarised) to 13 s (200 k-points, spin-polarised, light settings) on 4 vCPUs, summing to 24 s.", "r²SCAN relaxation (4 atoms, 240 k-points, 5 steps): 12 s on 4 vCPUs (AMD EPYC).", "r²SCAN relaxation (4 atoms, 1,408 k-points, 6 steps): 51 s on 16 vCPUs (AMD EPYC).", "r²SCAN single point with band energies, 3 runs (4 atoms, 336 k-points): from 4 s (bands at 11 k-points) to 9 s (bands at 246 k-points) on 4 vCPUs, summing to 21 s.", "r²SCAN single point with band energies (4 atoms, 336 k-points, bands at 768 k-points): 9 s on 16 vCPUs (AMD EPYC).", "r²SCAN single point with density of states (4 atoms, 864 k-points): 12 s on 4 vCPUs (AMD EPYC).", "r²SCAN+SOC single point with density of states (4 atoms, 864 k-points): 32 s on 16 vCPUs (AMD EPYC).", "r²SCAN+SOC single point with band energies (4 atoms, 864 k-points, bands at 13 k-points): 22 s on 16 vCPUs (AMD EPYC).", "Together these used 35 vCPU-minutes."]}}